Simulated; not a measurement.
{"formula": "BiInSe3", "space_group": "Cmc2_1", "property": "relaxed structure and formation energy", "method": {"name": "r²SCAN+rVV10", "program": "dft", "known_error": "On layered crystals in our tests, it missed measured formation enthalpies by 0.08 eV per atom and volumes by 1.9% on average. Its competing phases and elements may have used any of our builds. Put on one zero, their energies agreed within 0.13 meV per atom in nine of ten, but about one magnetic run in fifty ended in another state."}, "notes": ["A learned potential took the relaxation's first steps, and DFT finished it. No distortion of lower symmetry was looked for, except any that an order of spins or orbitals brings, so the crystal may be unstable against one.", "The values with spin–orbit coupling rest on a further run, with no atom moved. All the others leave it out. In our tests on four compounds of Pb, formation energies lay 0.12 eV per atom below measured enthalpies on average without the coupling, and 0.03 below with it.", "The hull is built from a list of measured and predicted phases of these elements, in the same method. Most of those were relaxed by a learned potential and then loosely by DFT, which in a few left the potential's cell as it was.", "Without spin–orbit coupling, which lowers free atoms of Tl, Pb, Bi and Po, the cohesive energy is too high.", "A label such as Se1 counts that element's sites, in the structure's order.", "The formation energy is relative to rhombohedral Bi, fcc In and trigonal Se.", "Without spin–orbit coupling, the gap in r²SCAN+rVV10 of a compound of Pb, Bi or Po can be far wider than the real one, as it is in PbTe and Bi₂Te₃.", "With spin–orbit coupling a gap in r²SCAN+rVV10 is usually too narrow, so it needn't be nearer the real one than the gap without."], "caution": "Some of these results are doubtful; see the notes after them.", "structure": {"cell": {"a": 3.973, "b": 20.005, "c": 7.055}, "sites": [["Bi", "4a", 0, 0.1527, 0], ["In", "4a", 0, 0.3497, 0.0138], ["Se", "4a", 0, 0.0824, 0.3436], ["Se", "4a", 0, 0.2397, 0.6437], ["Se", "4a", 0, 0.4256, 0.3335]], "relaxed_in": "r²SCAN+rVV10", "before_relaxation": {"source": "a calculated one from the Alexandria database", "space_group": "Cmc2_1", "cell": {"a": 4.012, "b": 21.205, "c": 7.209}, "sites": [["Bi", "4a", 0, 0.1602, 0], ["In", "4a", 0, 0.3492, 0.0162], ["Se", "4a", 0, 0.0896, 0.3371], ["Se", "4a", 0, 0.2379, 0.6388], ["Se", "4a", 0, 0.4164, 0.339]]}}, "values": {"formation_energy_eV_per_atom": -0.532, "energy_above_hull_meV_per_atom": 24, "cohesive_energy_eV_per_atom": 3.19, "band_gap_eV": 1.23, "gap_is_direct": false, "least_direct_gap_eV": 1.57, "density_g_per_cm3": 6.64, "volume_Å3_per_atom": 28.03, "magnetic_order": "none", "formation_energy_with_spin_orbit_eV_per_atom": -0.479, "band_gap_with_spin_orbit_eV": 0.93, "least_direct_gap_with_spin_orbit_eV": 1.28, "dimensions_of_bonding": 2, "is_polar": true, "nearest_neighbours_Å": {"In–Se": 2.69, "Bi–Se": 2.79}, "neighbours": {"Bi": "6 Se at 2.79 to 3.10 Å [BiSe₆ octahedron, uneven bonds, angles 80 to 95°]", "In": "6 Se (5 at 2.69 to 2.83 and 1 at 3.41 Å) [InSe₅ square pyramid]", "Se1": "2 In at 2.69 Å and 1 Bi at 2.80 Å", "Se2": "3 In (2 at 2.83 and 1 at 3.41 Å) and 3 Bi (1 at 3.06 and 2 at 3.10 Å)", "Se3": "1 In at 2.72 Å and 2 Bi at 2.79 Å"}, "shortest_distances_of_other_pairs_Å": {"Bi–In": 3.94, "Bi–Bi": 3.97, "In–In": 3.97}, "lowest_mixture_of_other_formulas": [{"formula": "Bi2Se3", "space_group": "R-3m", "share_of_atoms": 0.5, "formation_energy_eV_per_atom": -0.439, "structure_is_from": "the Materials Project"}, {"formula": "In2Se3", "space_group": "I4_1/amd", "share_of_atoms": 0.5, "formation_energy_eV_per_atom": -0.674, "structure_is_by_analogy": true}], "energy_above_that_mixture_meV_per_atom": 24}, "measured": ["Measured on InBiSe3 (alloy, R-3m): band gap 0.85 eV (film, optical)."], "notes_on_the_results": {"notes": ["In a separate calculation of its elastic constants at 0 K, a strain lowered the structure's energy, so it came out mechanically unstable. These values are for it undistorted.", "Through its 6 Se, Bi shares a face with 1 In, edges with 2 Bi and 4 In, and corners with 4 Bi (Bi–Se–Bi 132°) and 2 In. Through its 6 Se, In shares a face with 1 Bi, edges with 4 Bi and 2 In, and corners with 2 Bi and 4 In (In–Se–In 131°).", "The strongest bonds, judged by their lengths, form layers, and the shortest contact between those is Se–Se at 3.71 Å.", "Another structure of this formula, one built by analogy in space group P2_1/m, lies 22 meV per atom below the crystal. That structure has a formation energy of −0.553 eV per atom and 27.9 Å³ per atom, and is listed with 10 atoms in its primitive cell. On its own mesh of k-points, that structure's gap is 1.1 eV in r²SCAN+rVV10.", "No moments survive from a start with parallel spins.", "The band gap is indirect, from a point near k = (0.18, 1, 0) to a point near k = (0, 0.45, 0). The least direct gap lies at a point near k = (0, 0.45, 0). Here k is in the reciprocal axes of the conventional cell."]}, "run_times": {"relaxation_and_ground_state": ["The learned potential PET-MAD, first guess at the structure, which DFT may not use (10 atoms): 9 s on 4 vCPUs (Intel Xeon).", "r²SCAN+rVV10 single point, 2 runs (10 atoms): 10 s (20 k-points) and 21 s (36 k-points, spin-polarised) on 4 vCPUs (AMD EPYC).", "r²SCAN+rVV10 relaxation (10 atoms, 36 k-points, 9 steps): 35 s on 4 vCPUs (AMD EPYC).", "r²SCAN+rVV10 relaxation (10 atoms, 144 k-points, 5 steps): 18 s on 16 vCPUs (AMD EPYC).", "r²SCAN+rVV10 single point with band energies (10 atoms, 36 k-points, bands at 66 k-points): 12 s on 16 vCPUs (AMD EPYC).", "r²SCAN+rVV10 single point with band energies (10 atoms, 36 k-points, bands at 15 k-points): 16 s on 4 vCPUs (AMD EPYC).", "r²SCAN+rVV10+SOC single point with band energies, 2 runs (10 atoms, 20 k-points): 12 s (with a search for the band edges over many further k-points) and 19 s (bands at 14 k-points) on 16 vCPUs (AMD EPYC).", "Together these used 22 vCPU-minutes."]}}